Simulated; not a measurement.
{"material": "Zn₀.₀₆₂₅Mg₀.₉₃₇₅S/In₀.₄₃₇₅Al₀.₅₆₂₅P on Ge(110)", "family": "junctions between semiconductors of different families", "design": {"substrate": "Ge", "face": "110", "first": "Zn0.0625Mg0.9375S", "second": "In0.4375Al0.5625P"}, "junction": "Zn₀.₀₆₂₅Mg₀.₉₃₇₅S/In₀.₄₃₇₅Al₀.₅₆₂₅P on Ge(110)", "substrate": "Ge", "face": "110", "method": "VASP 6.6.1. Each layer is strained to the substrate's lattice and relaxed in r²SCAN+rVV10. Its band edges are HSE06's, plus the shift that spin–orbit coupling gives the valence edge in r²SCAN. A superlattice of the two, relaxed in r²SCAN, lines them up. An alloy's conduction edge is the centre of its lowest unfolded valley. In the second layer, high levels have a lower weight in that centre, which falls to nothing between 1.2 and 1.6 eV above the mean energy of the lower half of the valley's weight. In both layers, the small cell gives only each valley's mean over its equivalent points, which is split as the same strain splits it in the parent crystals, by their HSE06 runs. A parent with no gap, or with no run under this sign of strain, takes a similar crystal's splitting. An alloy's valence edge comes from the centre of its cell's three top levels, split again by the standard three-band formula, with its parents' calculated splitting under this strain and the cell's own strength of spin–orbit coupling.", "check_against_measurements": {"summary": "Against 14 measured junctions between families, the barrier for holes missed by 0.38 eV on average and by up to 0.75. Ten have germanium or its tin alloy as one side, six of them from one laboratory, and all ten steps came out too large in size. Only two join a III–V to a II–VI, and both came out about 0.2 eV too small. The other two, with silicon and copper chloride, came out 0.6 eV too small, and silicon-rich layers were left out of these rules after that was seen. Ten were measured on (001), where the offset depends on the interface's make-up, and all were calculated on (110). Barriers for electrons missed by 0.34 on average, their changes were no better than predicting none, and the gaps weren't scored.", "properties": {"barrier for holes": {"bar": "missed, with values 0.38 eV off on average against a bar of 0.34, though its error in a change is 0.17 where predicting no change has 0.49", "least_change_taken_as_resolved": "0.65 eV"}}, "failed": {"barrier for electrons": "an error in a change of 0.34 eV, against a bar of 0.17 and 0.33 for predicting no change"}}, "limits": "The atoms are at rest and the interfaces abrupt. Each layer is taken as coherent and uniform, whether or not it could be grown so. This method's gaps are mostly too small, by up to about 0.3 eV in cubic III–V compounds, 0.5 in cubic II–VI ones and 0.9 in ZnO, so it can close a narrow gap that is really open. Real interfaces between families mix and dope each other, which is left out. Against the centre of the top levels in cells of 256 atoms, in r²SCAN without spin–orbit coupling, an alloy's valence edge was mostly within 0.04 eV, but up to 0.12 too low in alloys of very unlike anions, whose highest, partly localised level lay up to 0.18 above it. The small cell also mixes the valleys, so the conduction edge can lie 0.3 eV or more above the cell's lowest level, and is then uncertain by about 0.1. The check against measurements was made without the lower weight of high levels or the parents' splitting of the valleys, so it doesn't test those steps.", "definition": "A barrier is the step in energy that a carrier meets in passing from the first layer into the second, as the mean of the superlattice's two interfaces. For electrons it is the second layer's conduction edge less the first's, and for holes the first layer's valence edge less the second's.", "barriers_eV": {"HSE06": {"electrons": -0.271, "holes": -1.832}, "HSE06 with spin–orbit coupling": {"electrons": -0.271, "holes": -1.84}}, "alignment_as_calculated": "of type I, with both carriers in the second layer, though its smaller barrier is near enough to zero for the method's error to change the type", "first_layer": {"material": "Zn0.0625Mg0.9375S", "cell": "one special quasirandom structure of 32 atoms", "unstrained_a_by_Vegards_law_A": 5.63, "mean_strain_in_plane_percent": 0.36, "strain_along_growth_axis_percent": -0.29, "mean_tensile_stress_in_plane_GPa": 0.3, "mean_bond_lengths_A": {"Mg–S": 2.447, "Zn–S": 2.364}, "band_gap_eV": {"HSE06": 4.39, "HSE06 with spin–orbit coupling": 4.373}, "HSE06_valleys_above_conduction_edge_eV": {"Γ": [0.0], "X": [0.38, 0.38, 0.39], "Δ": [0.59, 0.59, 0.59], "L": [1.67, 1.67, 1.7, 1.7]}, "splitting_of_top_two_valence_bands_from_its_parents_under_this_strain_eV": 0.024, "small_cells_own_highest_level_above_the_valence_edge_eV": 0.004, "structure_before_relaxing": {"cell_A": [[7.99, 0.0, 0.0], [0.0, 11.3, 0.0], [0.0, 0.0, 7.945]], "symbols": ["Zn", "S", "Mg", "S", "Mg", "S", "Mg", "S", "Mg", "S", "Mg", "S", "Mg", "S", "Mg", "S", "Mg", "S", "Mg", "S", "Mg", "S", "Mg", "S", "Mg", "S", "Mg", "S", "Mg", "S", "Mg", "S"], "positions_A": [[0.0, 0.0, 0.993], [0.0, 1.412, 2.979], [1.998, 2.825, 2.979], [1.998, 4.238, 0.993], [0.0, 0.0, 4.966], [0.0, 1.412, 6.952], [1.998, 2.825, 6.952], [1.998, 4.238, 4.966], [0.0, 5.65, 0.993], [0.0, 7.062, 2.979], [1.998, 8.475, 2.979], [1.998, 9.888, 0.993], [0.0, 5.65, 4.966], [0.0, 7.062, 6.952], [1.998, 8.475, 6.952], [1.998, 9.888, 4.966], [3.995, 0.0, 0.993], [3.995, 1.412, 2.979], [5.993, 2.825, 2.979], [5.993, 4.238, 0.993], [3.995, 0.0, 4.966], [3.995, 1.412, 6.952], [5.993, 2.825, 6.952], [5.993, 4.238, 4.966], [3.995, 5.65, 0.993], [3.995, 7.062, 2.979], [5.993, 8.475, 2.979], [5.993, 9.888, 0.993], [3.995, 5.65, 4.966], [3.995, 7.062, 6.952], [5.993, 8.475, 6.952], [5.993, 9.888, 4.966]]}, "structure_after_relaxing": {"cell_A": [[7.99, 0.0, 0.0], [0.0, 11.3, 0.0], [0.0, 0.0, 7.939]], "symbols": ["Zn", "S", "Mg", "S", "Mg", "S", "Mg", "S", "Mg", "S", "Mg", "S", "Mg", "S", "Mg", "S", "Mg", "S", "Mg", "S", "Mg", "S", "Mg", "S", "Mg", "S", "Mg", "S", "Mg", "S", "Mg", "S"], "positions_A": [[0.0, 0.006, 0.992], [-0.0, 1.366, 2.923], [1.995, 2.798, 2.952], [2.002, 4.246, 0.992], [-0.0, -0.014, 4.962], [0.0, 1.367, 7.001], [1.995, 2.8, 6.969], [1.992, 4.211, 4.96], [-0.0, 5.643, 0.992], [-0.0, 7.07, 2.975], [1.99, 8.497, 2.955], [1.942, 9.954, 0.992], [-0.0, 5.637, 4.962], [-0.0, 7.07, 6.949], [1.99, 8.497, 6.968], [1.998, 9.888, 4.962], [3.995, 0.004, 0.993], [3.995, 1.407, 2.98], [5.995, 2.798, 2.953], [5.988, 4.246, 0.992], [3.995, -0.015, 4.963], [3.995, 1.408, 6.945], [5.995, 2.799, 6.97], [5.998, 4.211, 4.961], [3.995, 5.662, 0.993], [3.995, 7.088, 2.975], [6.0, 8.497, 2.956], [6.048, 9.954, 0.993], [3.995, 5.635, 4.962], [3.995, 7.087, 6.95], [6.0, 8.497, 6.968], [5.992, 9.888, 4.962]]}}, "second_layer": {"material": "In0.4375Al0.5625P", "cell": "one special quasirandom structure of 32 atoms", "unstrained_a_by_Vegards_law_A": 5.648, "mean_strain_in_plane_percent": 0.04, "strain_along_growth_axis_percent": -0.23, "mean_tensile_stress_in_plane_GPa": 0.3, "mean_bond_lengths_A": {"Al–P": 2.38, "In–P": 2.533}, "band_gap_eV": {"HSE06": 2.287, "HSE06 with spin–orbit coupling": 2.262}, "HSE06_valleys_above_conduction_edge_eV": {"X": [0.0, 0.0, 0.0], "Δ": [0.11, 0.11, 0.12], "Γ": [0.48], "L": [0.59, 0.59, 0.59, 0.59]}, "splitting_of_top_two_valence_bands_from_its_parents_under_this_strain_eV": 0.003, "small_cells_own_highest_level_above_the_valence_edge_eV": 0.041, "structure_before_relaxing": {"cell_A": [[7.99, 0.0, 0.0], [0.0, 11.3, 0.0], [0.0, 0.0, 7.986]], "symbols": ["In", "P", "In", "P", "Al", "P", "Al", "P", "In", "P", "In", "P", "Al", "P", "In", "P", "In", "P", "Al", "P", "Al", "P", "Al", "P", "Al", "P", "In", "P", "Al", "P", "Al", "P"], "positions_A": [[0.0, 0.0, 0.998], [0.0, 1.412, 2.995], [1.998, 2.825, 2.995], [1.998, 4.238, 0.998], [0.0, 0.0, 4.991], [0.0, 1.412, 6.988], [1.998, 2.825, 6.988], [1.998, 4.238, 4.991], [0.0, 5.65, 0.998], [0.0, 7.062, 2.995], [1.998, 8.475, 2.995], [1.998, 9.888, 0.998], [0.0, 5.65, 4.991], [0.0, 7.062, 6.988], [1.998, 8.475, 6.988], [1.998, 9.888, 4.991], [3.995, 0.0, 0.998], [3.995, 1.412, 2.995], [5.993, 2.825, 2.995], [5.993, 4.238, 0.998], [3.995, 0.0, 4.991], [3.995, 1.412, 6.988], [5.993, 2.825, 6.988], [5.993, 4.238, 4.991], [3.995, 5.65, 0.998], [3.995, 7.062, 2.995], [5.993, 8.475, 2.995], [5.993, 9.888, 0.998], [3.995, 5.65, 4.991], [3.995, 7.062, 6.988], [5.993, 8.475, 6.988], [5.993, 9.888, 4.991]]}, "structure_after_relaxing": {"cell_A": [[7.99, 0.0, 0.0], [0.0, 11.3, 0.0], [0.0, 0.0, 7.97]], "symbols": ["In", "P", "In", "P", "Al", "P", "Al", "P", "In", "P", "In", "P", "Al", "P", "In", "P", "In", "P", "Al", "P", "Al", "P", "Al", "P", "Al", "P", "In", "P", "Al", "P", "Al", "P"], "positions_A": [[-0.037, 0.055, 0.962], [-0.109, 1.441, 3.085], [2.012, 2.851, 3.04], [2.096, 4.212, 0.89], [-0.034, 0.062, 5.014], [-0.001, 1.553, 6.873], [2.012, 2.857, 6.927], [1.996, 4.349, 5.096], [-0.034, 5.593, 0.958], [0.002, 6.946, 3.095], [2.021, 8.446, 3.049], [1.998, 9.888, 1.0], [-0.032, 5.602, 5.012], [-0.107, 7.062, 6.857], [2.02, 8.446, 6.918], [2.003, 10.093, 4.985], [4.031, 0.054, 0.958], [4.106, 1.417, 3.094], [5.978, 2.844, 3.035], [5.894, 4.102, 0.995], [4.023, 0.052, 5.012], [3.995, 1.529, 6.858], [5.977, 2.85, 6.927], [5.992, 4.237, 4.982], [4.029, 5.586, 0.961], [3.997, 6.856, 2.994], [5.972, 8.446, 3.047], [5.992, 9.773, 0.894], [4.026, 5.6, 5.009], [4.108, 6.971, 6.959], [5.976, 8.448, 6.925], [5.981, 9.978, 5.098]]}}, "superlattice_before_relaxing": {"cell_A": [[7.99, 0.0, 0.0], [0.0, 11.3, 0.0], [0.0, 0.0, 31.817]], "symbols": ["Zn", "S", "Mg", "S", "Mg", "S", "Mg", "S", "Mg", "S", "Mg", "S", "Mg", "S", "Mg", "S", "Mg", "S", "Mg", "S", "Mg", "S", "Mg", "S", "Mg", "S", "Mg", "S", "Mg", "S", "Mg", "S", "Zn", "S", "Mg", "S", "Mg", "S", "Mg", "S", "Mg", "S", "Mg", "S", "Mg", "S", "Mg", "S", "Mg", "S", "Mg", "S", "Mg", "S", "Mg", "S", "Mg", "S", "Mg", "S", "Mg", "S", "Mg", "S", "In", "P", "In", "P", "Al", "P", "Al", "P", "In", "P", "In", "P", "Al", "P", "In", "P", "In", "P", "Al", "P", "Al", "P", "Al", "P", "Al", "P", "In", "P", "Al", "P", "Al", "P", "In", "P", "In", "P", "Al", "P", "Al", "P", "In", "P", "In", "P", "Al", "P", "In", "P", "In", "P", "Al", "P", "Al", "P", "Al", "P", "Al", "P", "In", "P", "Al", "P", "Al", "P"], "positions_A": [[0.0, 0.006, 0.992], [7.99, 1.366, 2.923], [1.995, 2.798, 2.952], [2.002, 4.246, 0.992], [7.99, 11.286, 4.962], [0.0, 1.367, 7.001], [1.995, 2.8, 6.969], [1.992, 4.211, 4.96], [7.99, 5.643, 0.992], [7.99, 7.07, 2.975], [1.99, 8.497, 2.955], [1.942, 9.954, 0.992], [7.99, 5.637, 4.962], [7.99, 7.07, 6.949], [1.99, 8.497, 6.968], [1.998, 9.888, 4.962], [3.995, 0.004, 0.993], [3.995, 1.407, 2.98], [5.995, 2.798, 2.953], [5.988, 4.246, 0.992], [3.995, 11.285, 4.963], [3.995, 1.408, 6.945], [5.995, 2.799, 6.97], [5.998, 4.211, 4.961], [3.995, 5.662, 0.993], [3.995, 7.088, 2.975], [6.0, 8.497, 2.956], [6.048, 9.954, 0.993], [3.995, 5.635, 4.962], [3.995, 7.087, 6.95], [6.0, 8.497, 6.968], [5.992, 9.888, 4.962], [0.0, 0.006, 8.931], [7.99, 1.366, 10.861], [1.995, 2.798, 10.891], [2.002, 4.246, 8.931], [7.99, 11.286, 12.901], [0.0, 1.367, 14.94], [1.995, 2.8, 14.908], [1.992, 4.211, 12.899], [7.99, 5.643, 8.931], [7.99, 7.07, 10.914], [1.99, 8.497, 10.894], [1.942, 9.954, 8.931], [7.99, 5.637, 12.9], [7.99, 7.07, 14.887], [1.99, 8.497, 14.907], [1.998, 9.888, 12.901], [3.995, 0.004, 8.931], [3.995, 1.407, 10.918], [5.995, 2.798, 10.892], [5.988, 4.246, 8.931], [3.995, 11.285, 12.901], [3.995, 1.408, 14.884], [5.995, 2.799, 14.909], [5.998, 4.211, 12.9], [3.995, 5.662, 8.932], [3.995, 7.088, 10.913], [6.0, 8.497, 10.894], [6.048, 9.954, 8.931], [3.995, 5.635, 12.901], [3.995, 7.087, 14.889], [6.0, 8.497, 14.907], [5.992, 9.888, 12.901], [7.953, 0.055, 16.839], [7.881, 1.441, 18.963], [2.012, 2.851, 18.918], [2.096, 4.212, 16.768], [7.957, 0.062, 20.892], [7.989, 1.553, 22.751], [2.012, 2.857, 22.804], [1.996, 4.349, 20.974], [7.957, 5.593, 16.836], [0.002, 6.946, 18.973], [2.021, 8.446, 18.927], [1.998, 9.888, 16.877], [7.958, 5.602, 20.89], [7.883, 7.062, 22.735], [2.02, 8.446, 22.796], [2.003, 10.093, 20.862], [4.031, 0.054, 16.836], [4.106, 1.417, 18.972], [5.978, 2.844, 18.913], [5.894, 4.102, 16.873], [4.023, 0.052, 20.89], [3.995, 1.529, 22.735], [5.977, 2.85, 22.805], [5.992, 4.237, 20.86], [4.029, 5.586, 16.839], [3.997, 6.856, 18.871], [5.972, 8.446, 18.925], [5.992, 9.773, 16.771], [4.026, 5.6, 20.886], [4.108, 6.971, 22.837], [5.976, 8.448, 22.803], [5.981, 9.978, 20.975], [7.953, 0.055, 24.809], [7.881, 1.441, 26.932], [2.012, 2.851, 26.887], [2.096, 4.212, 24.737], [7.957, 0.062, 28.861], [7.989, 1.553, 30.72], [2.012, 2.857, 30.774], [1.996, 4.349, 28.943], [7.957, 5.593, 24.805], [0.002, 6.946, 26.942], [2.021, 8.446, 26.896], [1.998, 9.888, 24.847], [7.958, 5.602, 28.859], [7.883, 7.062, 30.704], [2.02, 8.446, 30.765], [2.003, 10.093, 28.832], [4.031, 0.054, 24.805], [4.106, 1.417, 26.941], [5.978, 2.844, 26.882], [5.894, 4.102, 24.842], [4.023, 0.052, 28.859], [3.995, 1.529, 30.705], [5.977, 2.85, 30.774], [5.992, 4.237, 28.829], [4.029, 5.586, 24.808], [3.997, 6.856, 26.841], [5.972, 8.446, 26.894], [5.992, 9.773, 24.741], [4.026, 5.6, 28.856], [4.108, 6.971, 30.806], [5.976, 8.448, 30.772], [5.981, 9.978, 28.945]]}, "superlattice_after_relaxing": {"cell_A": [[7.99, 0.0, 0.0], [0.0, 11.3, 0.0], [0.0, 0.0, 31.817]], "symbols": ["Zn", "S", "Mg", "S", "Mg", "S", "Mg", "S", "Mg", "S", "Mg", "S", "Mg", "S", "Mg", "S", "Mg", "S", "Mg", "S", "Mg", "S", "Mg", "S", "Mg", "S", "Mg", "S", "Mg", "S", "Mg", "S", "Zn", "S", "Mg", "S", "Mg", "S", "Mg", "S", "Mg", "S", "Mg", "S", "Mg", "S", "Mg", "S", "Mg", "S", "Mg", "S", "Mg", "S", "Mg", "S", "Mg", "S", "Mg", "S", "Mg", "S", "Mg", "S", "In", "P", "In", "P", "Al", "P", "Al", "P", "In", "P", "In", "P", "Al", "P", "In", "P", "In", "P", "Al", "P", "Al", "P", "Al", "P", "Al", "P", "In", "P", "Al", "P", "Al", "P", "In", "P", "In", "P", "Al", "P", "Al", "P", "In", "P", "In", "P", "Al", "P", "In", "P", "In", "P", "Al", "P", "Al", "P", "Al", "P", "Al", "P", "In", "P", "Al", "P", "Al", "P"], "positions_A": [[-0.009, 0.06, 0.872], [7.974, 1.273, 2.923], [1.983, 2.674, 2.934], [1.998, 4.14, 0.947], [7.984, 11.171, 4.928], [-0.004, 1.26, 6.95], [1.988, 2.692, 6.898], [1.992, 4.119, 4.907], [7.975, 5.586, 0.938], [7.99, 6.951, 2.956], [1.978, 8.385, 2.944], [1.923, 9.946, 1.055], [7.989, 5.531, 4.932], [7.988, 6.955, 6.905], [1.982, 8.375, 6.92], [1.996, 9.78, 4.937], [3.996, -0.019, 0.936], [3.998, 1.312, 2.978], [5.995, 2.688, 2.931], [5.989, 4.116, 0.916], [3.994, 11.175, 4.936], [3.996, 1.307, 6.904], [5.999, 2.697, 6.904], [5.991, 4.125, 4.909], [4.007, 5.602, 0.915], [3.99, 6.975, 2.938], [6.006, 8.372, 2.891], [6.056, 9.865, 0.911], [3.991, 5.546, 4.931], [3.994, 6.974, 6.924], [6.004, 8.377, 6.893], [5.988, 9.77, 4.89], [-0.004, -0.112, 8.875], [7.989, 1.243, 10.807], [1.988, 2.678, 10.822], [1.999, 4.131, 8.864], [7.992, 11.168, 12.846], [-0.006, 1.394, 14.779], [2.012, 2.78, 14.806], [1.997, 4.136, 12.777], [7.988, 5.529, 8.88], [7.989, 6.964, 10.848], [1.984, 8.381, 10.84], [1.943, 9.837, 8.877], [7.991, 5.523, 12.816], [7.989, 6.955, 14.794], [2.012, 8.346, 14.83], [2.004, 9.762, 12.839], [3.995, -0.108, 8.882], [3.996, 1.293, 10.869], [6.001, 2.682, 10.846], [5.99, 4.128, 8.879], [3.996, 11.169, 12.85], [4.002, 1.367, 14.777], [5.979, 2.798, 14.862], [5.995, 4.134, 12.814], [3.996, 5.541, 8.906], [3.996, 6.98, 10.89], [6.006, 8.382, 10.832], [6.043, 9.832, 8.86], [3.997, 5.523, 12.87], [4.01, 6.869, 14.966], [5.989, 8.348, 14.818], [5.989, 9.765, 12.832], [7.972, 0.039, 16.973], [7.886, 1.556, 18.998], [2.016, 2.971, 18.973], [2.109, 4.273, 16.81], [7.959, 0.18, 20.938], [7.991, 1.663, 22.802], [2.013, 2.971, 22.864], [1.997, 4.462, 21.033], [7.978, 5.597, 16.987], [0.005, 7.08, 19.024], [2.023, 8.585, 18.927], [1.998, 9.889, 16.776], [7.96, 5.718, 20.937], [7.883, 7.178, 22.783], [2.021, 8.561, 22.829], [2.003, 10.208, 20.889], [4.016, 0.036, 16.972], [4.103, 1.526, 19.011], [5.976, 2.965, 18.964], [5.881, 4.204, 16.951], [4.023, 0.168, 20.939], [3.996, 1.642, 22.786], [5.98, 2.963, 22.861], [5.994, 4.345, 20.919], [4.007, 5.629, 16.966], [3.992, 6.986, 18.926], [5.969, 8.574, 18.979], [5.995, 9.838, 16.8], [4.027, 5.715, 20.932], [4.111, 7.088, 22.877], [5.978, 8.566, 22.859], [5.982, 10.098, 21.035], [7.956, 0.167, 24.866], [7.886, 1.571, 26.983], [2.02, 2.979, 26.958], [2.098, 4.325, 24.796], [7.96, 0.185, 28.904], [7.989, 1.539, 30.851], [1.997, 2.871, 30.814], [1.995, 4.451, 29.046], [7.961, 5.711, 24.855], [0.007, 7.048, 27.002], [2.027, 8.553, 26.945], [2.001, 9.996, 24.891], [7.958, 5.725, 28.938], [7.868, 7.144, 30.811], [1.981, 8.526, 30.739], [2.004, 10.226, 28.87], [4.033, 0.167, 24.858], [4.109, 1.536, 26.99], [5.979, 2.967, 26.932], [5.897, 4.219, 24.892], [4.028, 0.191, 28.922], [3.992, 1.58, 30.821], [5.99, 2.857, 30.772], [5.998, 4.336, 28.897], [4.031, 5.697, 24.841], [3.998, 6.951, 26.87], [5.972, 8.547, 26.957], [5.994, 9.882, 24.804], [4.03, 5.726, 28.902], [4.115, 7.169, 30.774], [6.007, 8.578, 30.787], [5.99, 10.112, 28.982]]}, "run_times": ["r²SCAN+rVV10 relaxation of a strained layer in VASP, 2 runs (32 atoms): 1,257 to 1,968 s each on 16 vCPUs (AMD EPYC).", "r²SCAN and HSE06 levels of a strained layer in VASP, 2 runs (32 atoms): 938 to 1,231 s each on 16 vCPUs (AMD EPYC).", "r²SCAN levels of a strained layer, without and with spin–orbit coupling, in VASP, 2 runs (32 atoms): 549 to 692 s each on 16 vCPUs (AMD EPYC).", "r²SCAN relaxation of the superlattice in VASP (128 atoms): 1,991 s on 60 vCPUs (Intel Xeon)."]}